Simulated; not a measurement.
{"formula": "HfRuGe", "space_group": "P-62m", "property": "phonon-limited electrical resistivity", "method": {"name": "An attempt at harmonic phonons and their coupling to the electrons by linear response in r²SCAN, without spin–orbit coupling", "program": "dft", "known_error": "In our tests, several metals that have been made had an imaginary phonon in PBEsol, and of the 48 that didn't, three had one in r²SCAN."}, "notes": ["The remaining notes are on the crystal's structure and ground state.", "A real form can lie above another if it is made at high pressure or temperature. DFT can also misrank two forms, as r²SCAN puts rutile above anatase, and hcp Co above bcc."], "structure": {"cell": {"a": 6.712, "c": 3.735}, "sites": [["Hf", "3f", 0.4143, 0, 0], ["Ru", "3g", 0.7539, 0, 0.5], ["Ge", "1a", 0, 0, 0], ["Ge", "2d", "1/3", "2/3", 0.5]], "relaxed_in": "r²SCAN", "starting_structure": "a calculated one from the Materials Project"}, "values": {"resistivity_300K_microohm_cm": null}, "ground_state": {"method": "r²SCAN", "program": "dft", "energy_above_hull_meV_per_atom": 20, "magnetic_order": "none"}, "notes_on_the_results": {"notes": ["No value is given. In r²SCAN it has an imaginary harmonic phonon, of 9.2i meV at q = (0.5, 0, 0.33) in the reciprocal axes of the cell that is given. The crystal may distort, or be held by its atoms' own motion, or the functional may be wrong. In that phonon, Ru has 53% of the atoms' mean square displacement, Ge 36% and Hf 11%. That displacement is 53% along c and 47% in the plane of a and b. Of the mean square motion between Ru and its nearest neighbours (Ge), 3% is along the bonds and the rest across them.", "The remaining notes are on the crystal's structure and ground state.", "The crystal lies 20 meV per atom above another structure of this formula, one built by analogy with a form of ZrRuGe, in space group Ima2."]}, "run_times": {"this_property": ["r²SCAN single point, 2 runs (9 atoms): 14 s (96 k-points) and 16 s (832 k-points) on 4 vCPUs (Intel Xeon).", "r²SCAN relaxation (9 atoms, 360 k-points, 2 steps): 8 s on 16 vCPUs (AMD EPYC).", "r²SCAN DFPT electron–phonon coupling with its ground state, Boltzmann resistivity and Eliashberg equations, stopped early after an imaginary phonon (9 atoms, 324 k-points, 12-point q-mesh): 2.8 min on 60 vCPUs (Intel Xeon).", "Together these used 2.8 vCPU-hours."]}}